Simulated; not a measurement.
{"formula": "CaScIr", "space_group": "P4/nmm", "property": "orbital make-up of the electronic states", "method": {"name": "r²SCAN, with Löwdin's projections of the states", "program": "our DFT code", "known_error": "In our tests on 61 crystals, our DFT code and VASP agreed within 0.05 eV on a centre and 1 point on a share nine times in ten, but another choice of orbitals often changes a share by 10 to 60% of itself, and typically moves a centre by 0.1 eV, or by 0.3 for an early metal's d and 0.7 for a metal's p."}, "notes": ["Our DFT code projects the states on free atoms' orbitals, made orthogonal by Löwdin's method, and our own script averages over energy, so counts and shares are approximate.", "A shell's centre is the mean energy of the middle 80% of its filled states, over all its element's atoms, and its marks are the means around their 10% and 90% points. Its count includes its share of the bonds, so a formally empty shell has one too.", "Energies are from the Fermi level, and states are counted down to −12 eV, or −17 for Sc 3d. A shell may have gaps between its marks, so its centre is a mean and needn't be a level. Weight in a distant band can pull a mark far out, and the centre too.", "Densities of states are of both spins, and are converged to about 5%, except beside narrow peaks and in dips. Those at the Fermi level are averaged over about 0.1 eV, so beside a steep edge they take in its tail.", "The rest of the states lies in shells that aren't named, such as most elements' outer s, or in no orbital, as between the atoms. Most metals' empty p shells aren't projected on, so their neighbours' counts and shares take in part of that weight.", "The empty d shell of Ca is projected on for the shares, and not for the counts.", "The d shells of Ca and Sc are wide enough to take in part of the neighbours' states, so their weight in the filled states and at the Fermi level can be too high.", "These states are calculated without spin–orbit coupling, which would split Ir 5d."], "structure": {"origin_choice": 2, "cell": {"a": 4.365, "c": 7.334}, "sites": [["Ca", "2c", 0.25, 0.25, 0.3626], ["Sc", "2a", 0.75, 0.25, 0], ["Ir", "2c", 0.25, 0.25, 0.7886]], "relaxed_in": "r²SCAN", "starting_structure": "a calculated one from the Alexandria database"}, "values": {"filled_shells": {"Sc 3d": {"electrons_per_atom": 1.8, "centre_eV": -2.51, "lower_mark_eV": -3.5, "upper_mark_eV": -0.8}, "Ir 5d": {"electrons_per_atom": 8.4, "centre_eV": -2.61, "lower_mark_eV": -3.2, "upper_mark_eV": -2.0}}, "states_at_the_fermi_level_per_eV_per_atom": 0.33, "mean_states_per_eV_per_atom_in_ranges_from_the_fermi_level": {"−1.5 to 0 eV": 0.41, "−0.3 to 0 eV": 0.2, "0 to 0.3 eV": 0.69, "0 to 1.5 eV": 0.81}, "shares_at_the_fermi_level_percent": {"Sc 3d": 29, "Ca 3d": 18, "Ir 5d": 15, "the rest": 37}, "states_at_the_fermi_level_per_eV_per_atom_of_its_element": {"Ca 3d": 0.18, "Sc 3d": 0.28, "Ir 5d": 0.15}}, "ground_state": {"method": "r²SCAN", "program": "our DFT code", "energy_above_hull_meV_per_atom": 59, "magnetic_order": "none"}, "notes_on_the_results": {"notes": ["Within 1.5 eV of the Fermi level the density of states, per eV and atom and averaged over about 0.1 eV, is highest (1.38) at +0.55 eV. It stays above half of that from +0.12 to +1.08 eV. Within 1.5 eV of the Fermi level it is lowest (0.18) at −0.25 eV.", "The remaining notes are on the crystal's structure and ground state.", "Spin–orbit coupling takes the ground state's density of states at the Fermi level from 0.33 to 0.23 per eV per atom."]}, "run_times": {"this_property": ["Our DFT code, r²SCAN single point with density of states, 2 runs (6 atoms, 320 k-points, 2,025-point k-mesh for the density of states): 29 to 31 s each on 4 vCPUs (AMD EPYC).", "Of these, the runs added for the analysis of the shells (methods run: r²SCAN) used 1.9 vCPU-minutes.", "Of these, the runs added for the analysis of the Fermi level (methods run: r²SCAN) used 2.1 vCPU-minutes.", "A calculation may also rest on runs that weren't added for it."]}}